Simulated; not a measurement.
{"material": "amorphous Ga₁O₀.₉₁N₀.₃₉ on 4H-SiC", "family": "amorphous insulators on GaN and silicon carbide", "design": {"channel": "4H-SiC", "host": "Ga", "guest": null, "share": 0.4, "nitrogen": 0.3}, "what": "one periodic stack of amorphous Ga₁O₀.₉₁N₀.₃₉ and 4H-SiC(0001), with two interfaces", "formula": "Ga54C120H24N24O57Si120", "method": "Quenched from the melt with the learned potential PET-MAD, and partly relaxed in r²SCAN with the channel's inner planes held. The barriers use this stack's line-up, HSE06 edges for the channel, and dielectric-dependent PBE0 edges for the vibrating glass. The channel is two mirrored halves, whose backs are capped with hydrogen and face each other across a gap.", "check_against_measurements": {"summary": "Barriers for holes were compared with 18 photoemission values from three groups, mostly of simple oxides on GaN. A change of insulator within one group's values was 0.63 eV off, against 1.03 eV for predicting no change, but among the metal oxides alone it was hardly better than predicting no change. Barriers for electrons failed the same check (1.6 eV off, no better than no change), and oxynitrides, the interface's own dipole and the other properties are unchecked.", "properties": {"barrier for holes": {"bar": "missed, with an error in a change of 0.63 eV, where 0.5 was allowed and predicting no change gives 1.03", "least_change_taken_as_resolved": "0.65 eV"}}, "failed": {"barrier for electrons": "an error in a change of 1.63 eV, against a bar of 0.50 and 1.60 for predicting no change"}}, "known_limit": "Against 12 measured cases on GaN and SiC, ten of this method's conduction edges were within about 0.8 eV, as often high as low. MgO's was about 3 eV too low, and that of an oxide of Al and Ti 1.5 eV too high. So a change in the barrier for electrons between insulators was no better than predicting none.", "caveats": ["By our own rule, a cell is partly crystallised if its cations' strongest Bragg peak is over half a perfect crystal's. Glassy ones have 0.15 to 0.4 of it, and some lie between.", "The hybrid's gaps of these glasses can miss those of real films by about 2 eV either way. Silica's is 9.9 eV against a measured 8.9 (Afanas'ev and Stesmans, 2000), and MgO's barriers on GaN are 2.3 eV for holes and 0.1 for electrons, against a measured 1.2 and 2.8 (Supardan and colleagues, 2019)."], "quench_ps": 13.8, "partly_crystallised": false, "strongest_bragg_peak_of_the_cations": 0.227, "barriers_ev": {"electrons": -0.784, "holes": 0.978}, "r2scan_gap_at_one_k_point_ev": 1.782, "largest_force_left_ev_angstrom": 0.056, "structure_from_learned_potential": {"lattice_angstrom": [[9.228, 5.328, 0.0], [-9.228, 5.328, 0.0], [0.0, 0.0, 47.129]], "sites_fractional": [["Si", 0.9947, 0.5005, 0.5832], ["Si", 0.1641, 0.8321, 0.5806], ["Si", 0.0022, 0.0032, 0.5818], ["Si", 0.1657, 0.3369, 0.5805], ["Si", 0.3319, 0.6714, 0.5816], ["Si", 0.3318, 0.1674, 0.5804], ["Si", 0.4944, 0.5005, 0.5813], ["Si", 0.6686, 0.8374, 0.5824], ["Si", 0.503, 0.0025, 0.5811], ["Si", 0.6647, 0.34, 0.5829], ["Si", 0.8344, 0.6711, 0.5822], ["Si", 0.8347, 0.1696, 0.5812], ["C", 0.1625, 0.6652, 0.5686], ["C", 0.3334, 0.9992, 0.5681], ["C", 0.1665, 0.1701, 0.5679], ["C", 0.3303, 0.5038, 0.5676], ["C", 0.5012, 0.8356, 0.5685], ["C", 0.4988, 0.3348, 0.5679], ["C", 0.6667, 0.6693, 0.5691], ["C", 0.8347, 0.0029, 0.5682], ["C", 0.6683, 0.1723, 0.5689], ["C", 0.832, 0.5032, 0.5689], ["C", 0.9999, 0.8364, 0.568], ["C", 0.9986, 0.3368, 0.5685], ["Si", 0.1654, 0.6658, 0.5283], ["Si", 0.3335, 0.9996, 0.528], ["Si", 0.1665, 0.1672, 0.5279], ["Si", 0.3327, 0.5006, 0.5279], ["Si", 0.5004, 0.8335, 0.5283], ["Si", 0.5002, 0.3335, 0.5281], ["Si", 0.6671, 0.6674, 0.5286], ["Si", 0.8336, 0.0003, 0.5282], ["Si", 0.667, 0.168, 0.5284], ["Si", 0.833, 0.5005, 0.5285], ["Si", 0.9996, 0.8338, 0.5281], ["Si", 0.9997, 0.3344, 0.5282], ["C", 0.1667, 0.5, 0.5148], ["C", 0.3333, 0.8333, 0.5148], ["C", 0.1667, 1.0, 0.5148], ["C", 0.3333, 0.3333, 0.5148], ["C", 0.5, 0.6667, 0.5148], ["C", 0.5, 0.1667, 0.5148], ["C", 0.6667, 0.5, 0.5148], ["C", 0.8333, 0.8333, 0.5148], ["C", 0.6667, 1.0, 0.5148], ["C", 0.8333, 0.3333, 0.5148], ["C", 0.0, 0.6667, 0.5148], ["C", 0.0, 0.1667, 0.5148], ["Si", 0.1667, 0.5, 0.4746], ["Si", 0.3333, 0.8333, 0.4746], ["Si", 0.1667, 1.0, 0.4746], ["Si", 0.3333, 0.3333, 0.4746], ["Si", 0.5, 0.6667, 0.4746], ["Si", 0.5, 0.1667, 0.4746], ["Si", 0.6667, 0.5, 0.4746], ["Si", 0.8333, 0.8333, 0.4746], ["Si", 0.6667, 1.0, 0.4746], ["Si", 0.8333, 0.3333, 0.4746], ["Si", 0.0, 0.6667, 0.4746], ["Si", 0.0, 0.1667, 0.4746], ["C", 0.1667, 0.6667, 0.4612], ["C", 0.3333, 0.0, 0.4612], ["C", 0.1667, 0.1667, 0.4612], ["C", 0.3333, 0.5, 0.4612], ["C", 0.5, 0.8333, 0.4612], ["C", 0.5, 0.3333, 0.4612], ["C", 0.6667, 0.6667, 0.4612], ["C", 0.8333, 0.0, 0.4612], ["C", 0.6667, 0.1667, 0.4612], ["C", 0.8333, 0.5, 0.4612], ["C", 0.0, 0.8333, 0.4612], ["C", 0.0, 0.3333, 0.4612], ["Si", 0.1667, 0.6667, 0.4212], ["Si", 0.3333, 0.0, 0.4212], ["Si", 0.1667, 0.1667, 0.4212], ["Si", 0.3333, 0.5, 0.4212], ["Si", 0.5, 0.8333, 0.4212], ["Si", 0.5, 0.3333, 0.4212], ["Si", 0.6667, 0.6667, 0.4212], ["Si", 0.8333, 0.0, 0.4212], ["Si", 0.6667, 0.1667, 0.4212], ["Si", 0.8333, 0.5, 0.4212], ["Si", 0.0, 0.8333, 0.4212], ["Si", 0.0, 0.3333, 0.4212], ["C", 1.0, 0.5, 0.408], ["C", 0.1667, 0.8333, 0.408], ["C", 0.0, 0.0, 0.408], ["C", 0.1667, 0.3333, 0.408], ["C", 0.3333, 0.6667, 0.408], ["C", 0.3333, 0.1667, 0.408], ["C", 0.5, 0.5, 0.408], ["C", 0.6667, 0.8333, 0.408], ["C", 0.5, 1.0, 0.408], ["C", 0.6667, 0.3333, 0.408], ["C", 0.8333, 0.6667, 0.408], ["C", 0.8333, 0.1667, 0.408], ["Si", 1.0, 0.5, 0.3678], ["Si", 0.1667, 0.8333, 0.3678], ["Si", 0.0, 0.0, 0.3678], ["Si", 0.1667, 0.3333, 0.3678], ["Si", 0.3333, 0.6667, 0.3678], ["Si", 0.3333, 0.1667, 0.3678], ["Si", 0.5, 0.5, 0.3678], ["Si", 0.6667, 0.8333, 0.3678], ["Si", 0.5, 1.0, 0.3678], ["Si", 0.6667, 0.3333, 0.3678], ["Si", 0.8333, 0.6667, 0.3678], ["Si", 0.8333, 0.1667, 0.3678], ["C", 0.1667, 0.6667, 0.3544], ["C", 0.3333, 0.0, 0.3544], ["C", 0.1667, 0.1667, 0.3544], ["C", 0.3333, 0.5, 0.3544], ["C", 0.5, 0.8333, 0.3544], ["C", 0.5, 0.3333, 0.3544], ["C", 0.6667, 0.6667, 0.3544], ["C", 0.8333, 0.0, 0.3544], ["C", 0.6667, 0.1667, 0.3544], ["C", 0.8333, 0.5, 0.3544], ["C", 0.0, 0.8333, 0.3544], ["C", 0.0, 0.3333, 0.3544], ["H", 0.1667, 0.6667, 0.3317], ["H", 0.3333, 0.0, 0.3317], ["H", 0.1667, 0.1667, 0.3317], ["H", 0.3333, 0.5, 0.3317], ["H", 0.5, 0.8333, 0.3317], ["H", 0.5, 0.3333, 0.3317], ["H", 0.6667, 0.6667, 0.3317], ["H", 0.8333, 0.0, 0.3317], ["H", 0.6667, 0.1667, 0.3317], ["H", 0.8333, 0.5, 0.3317], ["H", 0.0, 0.8333, 0.3317], ["H", 0.0, 0.3333, 0.3317], ["Si", 0.0006, 0.5007, 0.9989], ["Si", 0.1655, 0.8391, 0.9983], ["Si", 0.0011, 0.003, 0.9991], ["Si", 0.1658, 0.336, 0.9984], ["Si", 0.3388, 0.6698, 0.9992], ["Si", 0.3333, 0.1695, 0.0007], ["Si", 0.4986, 0.5037, 0.9995], ["Si", 0.6658, 0.834, 0.9996], ["Si", 0.5025, 0.0019, 0.9973], ["Si", 0.6675, 0.3352, 0.0075], ["Si", 0.8317, 0.6699, 0.9996], ["Si", 0.8361, 0.167, 0.0017], ["C", 0.1676, 0.6697, 0.0112], ["C", 0.3351, 0.0016, 0.0122], ["C", 0.1668, 0.1694, 0.0135], ["C", 0.3329, 0.5016, 0.0133], ["C", 0.5014, 0.8368, 0.0134], ["C", 0.5011, 0.3368, 0.0133], ["C", 0.6657, 0.6675, 0.0131], ["C", 0.8333, 0.9992, 0.0134], ["C", 0.6666, 0.167, 0.0132], ["C", 0.8352, 0.5029, 0.0132], ["C", 0.9996, 0.8349, 0.013], ["C", 0.0004, 0.3364, 0.0133], ["Si", 0.1672, 0.6675, 0.0525], ["Si", 0.333, 0.9991, 0.0527], ["Si", 0.1661, 0.1669, 0.0531], ["Si", 0.3332, 0.5006, 0.0531], ["Si", 0.4999, 0.8338, 0.0531], ["Si", 0.4994, 0.334, 0.0542], ["Si", 0.6662, 0.6674, 0.0532], ["Si", 0.8337, 0.9994, 0.0533], ["Si", 0.666, 0.1654, 0.0541], ["Si", 0.8345, 0.5012, 0.0541], ["Si", 0.0004, 0.8342, 0.053], ["Si", 0.0011, 0.3343, 0.0533], ["C", 0.1667, 0.5, 0.0667], ["C", 0.3333, 0.8333, 0.0667], ["C", 0.1667, 1.0, 0.0667], ["C", 0.3333, 0.3333, 0.0667], ["C", 0.5, 0.6667, 0.0667], ["C", 0.5, 0.1667, 0.0667], ["C", 0.6667, 0.5, 0.0667], ["C", 0.8333, 0.8333, 0.0667], ["C", 0.6667, 1.0, 0.0667], ["C", 0.8333, 0.3333, 0.0667], ["C", 0.0, 0.6667, 0.0667], ["C", 0.0, 0.1667, 0.0667], ["Si", 0.1667, 0.5, 0.1068], ["Si", 0.3333, 0.8333, 0.1068], ["Si", 0.1667, 1.0, 0.1068], ["Si", 0.3333, 0.3333, 0.1068], ["Si", 0.5, 0.6667, 0.1068], ["Si", 0.5, 0.1667, 0.1068], ["Si", 0.6667, 0.5, 0.1068], ["Si", 0.8333, 0.8333, 0.1068], ["Si", 0.6667, 1.0, 0.1068], ["Si", 0.8333, 0.3333, 0.1068], ["Si", 0.0, 0.6667, 0.1068], ["Si", 0.0, 0.1667, 0.1068], ["C", 0.1667, 0.6667, 0.1202], ["C", 0.3333, 0.0, 0.1202], ["C", 0.1667, 0.1667, 0.1202], ["C", 0.3333, 0.5, 0.1202], ["C", 0.5, 0.8333, 0.1202], ["C", 0.5, 0.3333, 0.1202], ["C", 0.6667, 0.6667, 0.1202], ["C", 0.8333, 0.0, 0.1202], ["C", 0.6667, 0.1667, 0.1202], ["C", 0.8333, 0.5, 0.1202], ["C", 0.0, 0.8333, 0.1202], ["C", 0.0, 0.3333, 0.1202], ["Si", 0.1667, 0.6667, 0.1603], ["Si", 0.3333, 0.0, 0.1603], ["Si", 0.1667, 0.1667, 0.1603], ["Si", 0.3333, 0.5, 0.1603], ["Si", 0.5, 0.8333, 0.1603], ["Si", 0.5, 0.3333, 0.1603], ["Si", 0.6667, 0.6667, 0.1603], ["Si", 0.8333, 0.0, 0.1603], ["Si", 0.6667, 0.1667, 0.1603], ["Si", 0.8333, 0.5, 0.1603], ["Si", 0.0, 0.8333, 0.1603], ["Si", 0.0, 0.3333, 0.1603], ["C", 1.0, 0.5, 0.1735], ["C", 0.1667, 0.8333, 0.1735], ["C", 0.0, 0.0, 0.1735], ["C", 0.1667, 0.3333, 0.1735], ["C", 0.3333, 0.6667, 0.1735], ["C", 0.3333, 0.1667, 0.1735], ["C", 0.5, 0.5, 0.1735], ["C", 0.6667, 0.8333, 0.1735], ["C", 0.5, 1.0, 0.1735], ["C", 0.6667, 0.3333, 0.1735], ["C", 0.8333, 0.6667, 0.1735], ["C", 0.8333, 0.1667, 0.1735], ["Si", 1.0, 0.5, 0.2137], ["Si", 0.1667, 0.8333, 0.2137], ["Si", 0.0, 0.0, 0.2137], ["Si", 0.1667, 0.3333, 0.2137], ["Si", 0.3333, 0.6667, 0.2137], ["Si", 0.3333, 0.1667, 0.2137], ["Si", 0.5, 0.5, 0.2137], ["Si", 0.6667, 0.8333, 0.2137], ["Si", 0.5, 1.0, 0.2137], ["Si", 0.6667, 0.3333, 0.2137], ["Si", 0.8333, 0.6667, 0.2137], ["Si", 0.8333, 0.1667, 0.2137], ["C", 0.1667, 0.6667, 0.2271], ["C", 0.3333, 0.0, 0.2271], ["C", 0.1667, 0.1667, 0.2271], ["C", 0.3333, 0.5, 0.2271], ["C", 0.5, 0.8333, 0.2271], ["C", 0.5, 0.3333, 0.2271], ["C", 0.6667, 0.6667, 0.2271], ["C", 0.8333, 0.0, 0.2271], ["C", 0.6667, 0.1667, 0.2271], ["C", 0.8333, 0.5, 0.2271], ["C", 0.0, 0.8333, 0.2271], ["C", 0.0, 0.3333, 0.2271], ["H", 0.1667, 0.6667, 0.2498], ["H", 0.3333, 0.0, 0.2498], ["H", 0.1667, 0.1667, 0.2498], ["H", 0.3333, 0.5, 0.2498], ["H", 0.5, 0.8333, 0.2498], ["H", 0.5, 0.3333, 0.2498], ["H", 0.6667, 0.6667, 0.2498], ["H", 0.8333, 0.0, 0.2498], ["H", 0.6667, 0.1667, 0.2498], ["H", 0.8333, 0.5, 0.2498], ["H", 0.0, 0.8333, 0.2498], ["H", 0.0, 0.3333, 0.2498], ["Ga", 0.2882, 0.1826, 0.8806], ["Ga", 0.9777, 0.1128, 0.7891], ["N", 0.7977, 0.0723, 0.8006], ["Ga", 0.1977, 0.4052, 0.6943], ["O", 0.4786, 0.2913, 0.7509], ["O", 0.4758, 0.297, 0.6639], ["Ga", 0.6637, 0.8769, 0.8093], ["Ga", 0.5289, 0.6948, 0.6833], ["O", 0.9655, 0.7006, 0.7784], ["O", 0.6631, 0.8331, 0.9649], ["O", 0.4274, 0.5338, 0.916], ["O", 0.8328, 0.0022, 0.6615], ["N", 0.3379, 0.0078, 0.6585], ["Ga", 0.2078, 0.4843, 0.7808], ["Ga", 0.826, 0.6102, 0.7506], ["O", 0.9874, 0.4974, 0.9636], ["Ga", 0.8036, 0.3587, 0.6451], ["Ga", 0.338, 0.8468, 0.9466], ["N", 0.7009, 0.6902, 0.8784], ["O", 0.0744, 0.4093, 0.9079], ["O", 0.1823, 0.6643, 0.8643], ["Ga", 0.1792, 0.4042, 0.8462], ["Ga", 0.8386, 0.8336, 0.6429], ["O", 0.325, 0.1493, 0.6148], ["N", 0.1635, 0.8485, 0.9601], ["O", 0.2824, 0.3517, 0.7219], ["N", 0.0153, 0.9726, 0.814], ["O", 0.1691, 0.2343, 0.8546], ["O", 0.8353, 0.166, 0.9675], ["O", 0.3705, 0.547, 0.8569], ["O", 0.1587, 0.1574, 0.7738], ["N", 0.9685, 0.6356, 0.9071], ["Ga", 0.9117, 0.3223, 0.7404], ["N", 0.2552, 0.0451, 0.7192], ["Ga", 0.1761, 0.0459, 0.9467], ["O", 0.3233, 0.8644, 0.8302], ["Ga", 0.7687, 0.6111, 0.6886], ["O", 0.5999, 0.4764, 0.7082], ["O", 0.2378, 0.1948, 0.9189], ["N", 0.4699, 0.492, 0.6162], ["Ga", 0.3234, 0.5113, 0.6318], ["O", 0.4833, 0.6576, 0.7229], ["Ga", 0.6917, 0.8656, 0.8778], ["O", 0.9771, 0.4978, 0.6188], ["Ga", 0.4911, 0.1638, 0.636], ["N", 0.0106, 0.0076, 0.6188], ["O", 0.0328, 0.3141, 0.7678], ["Ga", 0.6828, 0.031, 0.9407], ["Ga", 0.2046, 0.0468, 0.799], ["O", 0.0567, 0.4357, 0.7117], ["Ga", 0.571, 0.549, 0.7966], ["N", 0.5124, 0.0036, 0.9608], ["O", 0.5191, 0.0104, 0.6161], ["N", 0.6343, 0.4255, 0.8105], ["Ga", 0.4743, 0.4832, 0.7389], ["O", 0.6508, 0.587, 0.7602], ["Ga", 0.6078, 0.031, 0.7012], ["Ga", 0.619, 0.3116, 0.7796], ["Ga", 0.3592, 0.7067, 0.8395], ["Ga", 0.1697, 0.8393, 0.8559], ["O", 0.3398, 0.5363, 0.6708], ["O", 0.4986, 0.8067, 0.788], ["Ga", 0.5397, 0.2958, 0.8402], ["N", 0.1572, 0.3421, 0.9626], ["N", 0.9654, 0.6856, 0.8427], ["Ga", 0.5179, 0.699, 0.9393], ["Ga", 0.9051, 0.7634, 0.8129], ["N", 0.6696, 0.664, 0.6629], ["Ga", 0.1303, 0.6071, 0.9021], ["Ga", 0.1421, 0.7477, 0.7606], ["Ga", 0.3767, 0.1398, 0.6881], ["O", 0.8299, 0.6595, 0.9655], ["N", 0.8548, 0.055, 0.8666], ["Ga", 0.0455, 0.5881, 0.6955], ["O", 0.2537, 0.935, 0.7737], ["Ga", 0.0053, 0.6732, 0.6422], ["O", 0.1575, 0.3407, 0.6163], ["Ga", 0.6678, 0.9996, 0.6409], ["Ga", 0.4435, 0.759, 0.7512], ["Ga", 0.0045, 0.1682, 0.6351], ["Ga", 0.5841, 0.4707, 0.642], ["Ga", 0.9802, 0.6737, 0.9451], ["O", 0.2382, 0.6441, 0.7583], ["N", 0.7905, 0.4055, 0.7485], ["O", 0.4671, 0.9182, 0.7309], ["N", 0.9556, 0.3466, 0.8509], ["Ga", 0.4673, 0.0283, 0.8128], ["N", 0.6536, 0.3447, 0.6201], ["O", 0.104, 0.7368, 0.7216], ["O", 0.3024, 0.7573, 0.9134], ["N", 0.0111, 0.8443, 0.6647], ["Ga", 0.1899, 0.163, 0.7354], ["O", 0.684, 0.8573, 0.6172], ["Ga", 0.8625, 0.6691, 0.8803], ["O", 0.0069, 0.0368, 0.7184], ["O", 0.008, 0.0052, 0.9647], ["Ga", 0.8035, 0.1661, 0.8351], ["N", 0.5323, 0.8736, 0.6725], ["O", 0.3909, 0.4961, 0.7763], ["O", 0.8447, 0.1727, 0.6167], ["O", 0.8157, 0.1996, 0.9192], ["O", 0.0672, 0.2476, 0.672], ["O", 0.1687, 0.674, 0.6645], ["O", 0.3568, 0.6843, 0.9642], ["O", 0.1533, 0.8216, 0.6156], ["Ga", 0.4036, 0.0456, 0.7457], ["O", 0.5653, 0.8415, 0.8449], ["Ga", 0.0231, 0.5406, 0.8379], ["Ga", 0.056, 0.8827, 0.7051], ["O", 0.8457, 0.6799, 0.6173], ["Ga", 0.9223, 0.2459, 0.8867], ["N", 0.1489, 0.9846, 0.8728], ["O", 0.5431, 0.1119, 0.7767], ["O", 0.5419, 0.1593, 0.709], ["O", 0.3377, 0.1838, 0.9665], ["N", 0.4763, 0.3333, 0.8737], ["Ga", 0.6309, 0.34, 0.7234], ["Ga", 0.0193, 0.0363, 0.8536], ["Ga", 0.9896, 0.3272, 0.9446], ["O", 0.6218, 0.162, 0.8361], ["Ga", 0.3448, 0.8371, 0.6612], ["O", 0.7156, 0.7327, 0.8096], ["O", 0.4888, 0.5022, 0.9651], ["O", 0.8016, 0.1442, 0.717], ["N", 0.8733, 0.5208, 0.6721], ["N", 0.1879, 0.5401, 0.8174], ["Ga", 0.1638, 0.9798, 0.6379], ["O", 0.6157, 0.8713, 0.9144], ["O", 0.6915, 0.1697, 0.6609], ["Ga", 0.3206, 0.3738, 0.9412], ["Ga", 0.918, 0.1002, 0.6946], ["Ga", 0.5094, 0.5243, 0.88], ["O", 0.3272, 0.6718, 0.6165], ["O", 0.8654, 0.7303, 0.7191], ["O", 0.3728, 0.1388, 0.8187]]}, "structure_after_r2scan": {"lattice_angstrom": [[9.228, 5.328, 0.0], [-9.228, 5.328, 0.0], [0.0, 0.0, 47.129]], "sites_fractional": [["Si", 0.9932, 0.4967, 0.5829], ["Si", 0.163, 0.8287, 0.5804], ["Si", 0.0012, 0.9993, 0.5818], ["Si", 0.1643, 0.3339, 0.5805], ["Si", 0.3318, 0.6701, 0.5818], ["Si", 0.3304, 0.1642, 0.5804], ["Si", 0.4937, 0.4978, 0.5815], ["Si", 0.668, 0.834, 0.5821], ["Si", 0.5021, 0.9992, 0.5809], ["Si", 0.6631, 0.3363, 0.5828], ["Si", 0.8336, 0.6677, 0.582], ["Si", 0.8343, 0.1661, 0.5811], ["C", 0.1624, 0.6625, 0.5686], ["C", 0.3327, 0.9967, 0.5681], ["C", 0.1655, 0.1676, 0.568], ["C", 0.3295, 0.5019, 0.568], ["C", 0.5005, 0.8328, 0.5684], ["C", 0.4976, 0.3322, 0.568], ["C", 0.6657, 0.6661, 0.5691], ["C", 0.8339, 0.9998, 0.5682], ["C", 0.6677, 0.1694, 0.569], ["C", 0.8308, 0.5001, 0.5688], ["C", 0.9991, 0.8332, 0.5678], ["C", 0.9978, 0.3337, 0.5684], ["Si", 0.1655, 0.6652, 0.5283], ["Si", 0.3333, 0.9991, 0.528], ["Si", 0.1663, 0.1668, 0.528], ["Si", 0.3325, 0.5004, 0.5281], ["Si", 0.5001, 0.8329, 0.5282], ["Si", 0.5, 0.3332, 0.5282], ["Si", 0.6668, 0.6667, 0.5286], ["Si", 0.8336, 0.9998, 0.5282], ["Si", 0.6671, 0.1676, 0.5284], ["Si", 0.8326, 0.4999, 0.5285], ["Si", 0.9995, 0.8333, 0.528], ["Si", 0.9995, 0.3337, 0.5281], ["C", 0.1667, 0.5, 0.5148], ["C", 0.3333, 0.8333, 0.5148], ["C", 0.1667, 1.0, 0.5148], ["C", 0.3333, 0.3333, 0.5148], ["C", 0.5, 0.6667, 0.5148], ["C", 0.5, 0.1667, 0.5148], ["C", 0.6667, 0.5, 0.5148], ["C", 0.8333, 0.8333, 0.5148], ["C", 0.6667, 1.0, 0.5148], ["C", 0.8333, 0.3333, 0.5148], ["C", 0.0, 0.6667, 0.5148], ["C", 0.0, 0.1667, 0.5148], ["Si", 0.1667, 0.5, 0.4746], ["Si", 0.3333, 0.8333, 0.4746], ["Si", 0.1667, 1.0, 0.4746], ["Si", 0.3333, 0.3333, 0.4746], ["Si", 0.5, 0.6667, 0.4746], ["Si", 0.5, 0.1667, 0.4746], ["Si", 0.6667, 0.5, 0.4746], ["Si", 0.8333, 0.8333, 0.4746], ["Si", 0.6667, 1.0, 0.4746], ["Si", 0.8333, 0.3333, 0.4746], ["Si", 0.0, 0.6667, 0.4746], ["Si", 0.0, 0.1667, 0.4746], ["C", 0.1667, 0.6667, 0.4612], ["C", 0.3333, 0.0, 0.4612], ["C", 0.1667, 0.1667, 0.4612], ["C", 0.3333, 0.5, 0.4612], ["C", 0.5, 0.8333, 0.4612], ["C", 0.5, 0.3333, 0.4612], ["C", 0.6667, 0.6667, 0.4612], ["C", 0.8333, 0.0, 0.4612], ["C", 0.6667, 0.1667, 0.4612], ["C", 0.8333, 0.5, 0.4612], ["C", 0.0, 0.8333, 0.4612], ["C", 0.0, 0.3333, 0.4612], ["Si", 0.1667, 0.6667, 0.4212], ["Si", 0.3333, 0.0, 0.4212], ["Si", 0.1667, 0.1667, 0.4212], ["Si", 0.3333, 0.5, 0.4212], ["Si", 0.5, 0.8333, 0.4212], ["Si", 0.5, 0.3333, 0.4212], ["Si", 0.6667, 0.6667, 0.4212], ["Si", 0.8333, 0.0, 0.4212], ["Si", 0.6667, 0.1667, 0.4212], ["Si", 0.8333, 0.5, 0.4212], ["Si", 0.0, 0.8333, 0.4212], ["Si", 0.0, 0.3333, 0.4212], ["C", 1.0, 0.5, 0.408], ["C", 0.1667, 0.8333, 0.408], ["C", 0.0, 0.0, 0.408], ["C", 0.1667, 0.3333, 0.408], ["C", 0.3333, 0.6667, 0.408], ["C", 0.3333, 0.1667, 0.408], ["C", 0.5, 0.5, 0.408], ["C", 0.6667, 0.8333, 0.408], ["C", 0.5, 1.0, 0.408], ["C", 0.6667, 0.3333, 0.408], ["C", 0.8333, 0.6667, 0.408], ["C", 0.8333, 0.1667, 0.408], ["Si", 1.0, 0.5, 0.3678], ["Si", 0.1667, 0.8333, 0.3678], ["Si", 0.0, 0.0, 0.3678], ["Si", 0.1667, 0.3333, 0.3678], ["Si", 0.3333, 0.6667, 0.3678], ["Si", 0.3333, 0.1667, 0.3678], ["Si", 0.5, 0.5, 0.3678], ["Si", 0.6667, 0.8333, 0.3678], ["Si", 0.5, 1.0, 0.3678], ["Si", 0.6667, 0.3333, 0.3678], ["Si", 0.8333, 0.6667, 0.3678], ["Si", 0.8333, 0.1667, 0.3678], ["C", 0.1667, 0.6667, 0.3544], ["C", 0.3333, 0.0, 0.3544], ["C", 0.1667, 0.1667, 0.3544], ["C", 0.3333, 0.5, 0.3544], ["C", 0.5, 0.8333, 0.3544], ["C", 0.5, 0.3333, 0.3544], ["C", 0.6667, 0.6667, 0.3544], ["C", 0.8333, 0.0, 0.3544], ["C", 0.6667, 0.1667, 0.3544], ["C", 0.8333, 0.5, 0.3544], ["C", 0.0, 0.8333, 0.3544], ["C", 0.0, 0.3333, 0.3544], ["H", 0.1667, 0.6667, 0.3317], ["H", 0.3333, 0.0, 0.3317], ["H", 0.1667, 0.1667, 0.3317], ["H", 0.3333, 0.5, 0.3317], ["H", 0.5, 0.8333, 0.3317], ["H", 0.5, 0.3333, 0.3317], ["H", 0.6667, 0.6667, 0.3317], ["H", 0.8333, 0.0, 0.3317], ["H", 0.6667, 0.1667, 0.3317], ["H", 0.8333, 0.5, 0.3317], ["H", 0.0, 0.8333, 0.3317], ["H", 0.0, 0.3333, 0.3317], ["Si", 0.001, 0.4967, 0.9989], ["Si", 0.1654, 0.835, 0.9981], ["Si", 0.0016, 0.0004, 0.9993], ["Si", 0.1663, 0.3322, 0.9986], ["Si", 0.3393, 0.666, 0.9992], ["Si", 0.3333, 0.168, 0.0004], ["Si", 0.5006, 0.5032, 0.9998], ["Si", 0.6677, 0.8332, 0.9999], ["Si", 0.5022, 0.9979, 0.9967], ["Si", 0.6681, 0.3332, 0.007], ["Si", 0.8328, 0.6673, 0.9995], ["Si", 0.8359, 0.1659, 0.002], ["C", 0.1683, 0.667, 0.0112], ["C", 0.3353, 1.0, 0.0116], ["C", 0.1675, 0.167, 0.0137], ["C", 0.3335, 0.4988, 0.0134], ["C", 0.5018, 0.8343, 0.0134], ["C", 0.5014, 0.3351, 0.0131], ["C", 0.6676, 0.6666, 0.0131], ["C", 0.8345, 0.9985, 0.0135], ["C", 0.6655, 0.1644, 0.0132], ["C", 0.8357, 0.5005, 0.0133], ["C", 0.0002, 0.8325, 0.013], ["C", 0.0014, 0.3339, 0.0136], ["Si", 0.1673, 0.6669, 0.0524], ["Si", 0.333, 0.9988, 0.0524], ["Si", 0.1662, 0.1663, 0.0532], ["Si", 0.3332, 0.5001, 0.0531], ["Si", 0.4999, 0.8334, 0.053], ["Si", 0.4995, 0.3337, 0.054], ["Si", 0.6667, 0.6672, 0.0531], ["Si", 0.834, 0.9992, 0.0533], ["Si", 0.6655, 0.1651, 0.054], ["Si", 0.8344, 0.5005, 0.054], ["Si", 0.0003, 0.8336, 0.0529], ["Si", 0.0013, 0.3339, 0.0533], ["C", 0.1667, 0.5, 0.0667], ["C", 0.3333, 0.8333, 0.0667], ["C", 0.1667, 1.0, 0.0667], ["C", 0.3333, 0.3333, 0.0667], ["C", 0.5, 0.6667, 0.0667], ["C", 0.5, 0.1667, 0.0667], ["C", 0.6667, 0.5, 0.0667], ["C", 0.8333, 0.8333, 0.0667], ["C", 0.6667, 1.0, 0.0667], ["C", 0.8333, 0.3333, 0.0667], ["C", 0.0, 0.6667, 0.0667], ["C", 0.0, 0.1667, 0.0667], ["Si", 0.1667, 0.5, 0.1068], ["Si", 0.3333, 0.8333, 0.1068], ["Si", 0.1667, 1.0, 0.1068], ["Si", 0.3333, 0.3333, 0.1068], ["Si", 0.5, 0.6667, 0.1068], ["Si", 0.5, 0.1667, 0.1068], ["Si", 0.6667, 0.5, 0.1068], ["Si", 0.8333, 0.8333, 0.1068], ["Si", 0.6667, 1.0, 0.1068], ["Si", 0.8333, 0.3333, 0.1068], ["Si", 0.0, 0.6667, 0.1068], ["Si", 0.0, 0.1667, 0.1068], ["C", 0.1667, 0.6667, 0.1202], ["C", 0.3333, 0.0, 0.1202], ["C", 0.1667, 0.1667, 0.1202], ["C", 0.3333, 0.5, 0.1202], ["C", 0.5, 0.8333, 0.1202], ["C", 0.5, 0.3333, 0.1202], ["C", 0.6667, 0.6667, 0.1202], ["C", 0.8333, 0.0, 0.1202], ["C", 0.6667, 0.1667, 0.1202], ["C", 0.8333, 0.5, 0.1202], ["C", 0.0, 0.8333, 0.1202], ["C", 0.0, 0.3333, 0.1202], ["Si", 0.1667, 0.6667, 0.1603], ["Si", 0.3333, 0.0, 0.1603], ["Si", 0.1667, 0.1667, 0.1603], ["Si", 0.3333, 0.5, 0.1603], ["Si", 0.5, 0.8333, 0.1603], ["Si", 0.5, 0.3333, 0.1603], ["Si", 0.6667, 0.6667, 0.1603], ["Si", 0.8333, 0.0, 0.1603], ["Si", 0.6667, 0.1667, 0.1603], ["Si", 0.8333, 0.5, 0.1603], ["Si", 0.0, 0.8333, 0.1603], ["Si", 0.0, 0.3333, 0.1603], ["C", 1.0, 0.5, 0.1735], ["C", 0.1667, 0.8333, 0.1735], ["C", 0.0, 0.0, 0.1735], ["C", 0.1667, 0.3333, 0.1735], ["C", 0.3333, 0.6667, 0.1735], ["C", 0.3333, 0.1667, 0.1735], ["C", 0.5, 0.5, 0.1735], ["C", 0.6667, 0.8333, 0.1735], ["C", 0.5, 1.0, 0.1735], ["C", 0.6667, 0.3333, 0.1735], ["C", 0.8333, 0.6667, 0.1735], ["C", 0.8333, 0.1667, 0.1735], ["Si", 1.0, 0.5, 0.2137], ["Si", 0.1667, 0.8333, 0.2137], ["Si", 0.0, 0.0, 0.2137], ["Si", 0.1667, 0.3333, 0.2137], ["Si", 0.3333, 0.6667, 0.2137], ["Si", 0.3333, 0.1667, 0.2137], ["Si", 0.5, 0.5, 0.2137], ["Si", 0.6667, 0.8333, 0.2137], ["Si", 0.5, 1.0, 0.2137], ["Si", 0.6667, 0.3333, 0.2137], ["Si", 0.8333, 0.6667, 0.2137], ["Si", 0.8333, 0.1667, 0.2137], ["C", 0.1667, 0.6667, 0.2271], ["C", 0.3333, 0.0, 0.2271], ["C", 0.1667, 0.1667, 0.2271], ["C", 0.3333, 0.5, 0.2271], ["C", 0.5, 0.8333, 0.2271], ["C", 0.5, 0.3333, 0.2271], ["C", 0.6667, 0.6667, 0.2271], ["C", 0.8333, 0.0, 0.2271], ["C", 0.6667, 0.1667, 0.2271], ["C", 0.8333, 0.5, 0.2271], ["C", 0.0, 0.8333, 0.2271], ["C", 0.0, 0.3333, 0.2271], ["H", 0.1667, 0.6667, 0.2498], ["H", 0.3333, 0.0, 0.2498], ["H", 0.1667, 0.1667, 0.2498], ["H", 0.3333, 0.5, 0.2498], ["H", 0.5, 0.8333, 0.2498], ["H", 0.5, 0.3333, 0.2498], ["H", 0.6667, 0.6667, 0.2498], ["H", 0.8333, 0.0, 0.2498], ["H", 0.6667, 0.1667, 0.2498], ["H", 0.8333, 0.5, 0.2498], ["H", 0.0, 0.8333, 0.2498], ["H", 0.0, 0.3333, 0.2498], ["Ga", 0.2822, 0.1479, 0.8804], ["Ga", 0.9712, 0.0649, 0.7903], ["N", 0.7956, 0.0363, 0.8008], ["Ga", 0.197, 0.3869, 0.6942], ["O", 0.4754, 0.2467, 0.7516], ["O", 0.4658, 0.2822, 0.6639], ["Ga", 0.6596, 0.8406, 0.8097], ["Ga", 0.5256, 0.6844, 0.6823], ["O", 0.9644, 0.6715, 0.7779], ["O", 0.666, 0.8305, 0.9651], ["O", 0.4197, 0.5002, 0.9159], ["O", 0.8288, 0.9878, 0.6615], ["N", 0.3332, 0.9929, 0.6574], ["Ga", 0.206, 0.4601, 0.7797], ["Ga", 0.8249, 0.5835, 0.7501], ["O", 0.9884, 0.4894, 0.9637], ["Ga", 0.7999, 0.3475, 0.6444], ["Ga", 0.3373, 0.833, 0.9461], ["N", 0.694, 0.6536, 0.8788], ["O", 0.0638, 0.3817, 0.9083], ["O", 0.1773, 0.6274, 0.8646], ["Ga", 0.1741, 0.3665, 0.8452], ["Ga", 0.835, 0.8213, 0.6431], ["O", 0.3222, 0.1444, 0.6148], ["N", 0.163, 0.8385, 0.9599], ["O", 0.2829, 0.3349, 0.722], ["N", 0.0129, 0.9348, 0.8142], ["O", 0.1645, 0.1966, 0.8539], ["O", 0.8303, 0.1644, 0.968], ["O", 0.3638, 0.5078, 0.8567], ["O", 0.1542, 0.1285, 0.7746], ["N", 0.9614, 0.6064, 0.9077], ["Ga", 0.9108, 0.3019, 0.7392], ["N", 0.2496, 0.0261, 0.719], ["Ga", 0.1724, 0.0258, 0.9469], ["O", 0.3202, 0.8291, 0.8306], ["Ga", 0.7629, 0.5935, 0.6891], ["O", 0.5943, 0.4543, 0.7086], ["O", 0.226, 0.1658, 0.918], ["N", 0.4677, 0.4874, 0.6166], ["Ga", 0.3198, 0.5046, 0.6317], ["O", 0.488, 0.6489, 0.7224], ["Ga", 0.6849, 0.8289, 0.8783], ["O", 0.9733, 0.49, 0.6183], ["Ga", 0.485, 0.154, 0.6356], ["N", 0.0088, 0.9993, 0.6188], ["O", 0.0351, 0.2968, 0.7656], ["Ga", 0.6784, 0.9988, 0.9417], ["Ga", 0.2039, 0.0165, 0.7994], ["O", 0.0546, 0.4183, 0.7103], ["Ga", 0.5676, 0.5126, 0.7963], ["N", 0.5108, 0.9927, 0.9601], ["O", 0.5164, 0.0025, 0.6159], ["N", 0.6301, 0.3894, 0.8106], ["Ga", 0.4746, 0.4756, 0.7378], ["O", 0.6467, 0.5527, 0.76], ["Ga", 0.6015, 0.013, 0.7002], ["Ga", 0.6231, 0.2783, 0.7798], ["Ga", 0.3534, 0.6694, 0.8399], ["Ga", 0.1662, 0.8036, 0.8561], ["O", 0.3359, 0.5237, 0.6709], ["O", 0.4986, 0.7825, 0.7877], ["Ga", 0.5355, 0.2594, 0.8404], ["N", 0.1578, 0.3325, 0.9627], ["N", 0.9617, 0.6495, 0.8428], ["Ga", 0.5136, 0.668, 0.9404], ["Ga", 0.9015, 0.7258, 0.8128], ["N", 0.6663, 0.6496, 0.6635], ["Ga", 0.1243, 0.5802, 0.9027], ["Ga", 0.1412, 0.7254, 0.7594], ["Ga", 0.3702, 0.1193, 0.6878], ["O", 0.8327, 0.655, 0.9654], ["N", 0.8495, 0.0175, 0.8663], ["Ga", 0.0437, 0.5709, 0.6941], ["O", 0.252, 0.9109, 0.7732], ["Ga", 0.0007, 0.6623, 0.642], ["O", 0.1548, 0.3363, 0.6165], ["Ga", 0.6669, 0.9904, 0.6406], ["Ga", 0.4436, 0.7477, 0.7509], ["Ga", 0.0038, 0.1593, 0.6349], ["Ga", 0.576, 0.4564, 0.6423], ["Ga", 0.979, 0.657, 0.9453], ["O", 0.2404, 0.625, 0.758], ["N", 0.7865, 0.3796, 0.7479], ["O", 0.4658, 0.9051, 0.7306], ["N", 0.9546, 0.3099, 0.8508], ["Ga", 0.4663, 0.9929, 0.8132], ["N", 0.6492, 0.3367, 0.6202], ["O", 0.1027, 0.7175, 0.7207], ["O", 0.2915, 0.7403, 0.9132], ["N", 0.0073, 0.8322, 0.6646], ["Ga", 0.1856, 0.1444, 0.7358], ["O", 0.6817, 0.8487, 0.6171], ["Ga", 0.8573, 0.6355, 0.8801], ["O", 0.0013, 0.0189, 0.7192], ["O", 0.009, 0.0001, 0.965], ["Ga", 0.8002, 0.1285, 0.8354], ["N", 0.5271, 0.8604, 0.6711], ["O", 0.3899, 0.4696, 0.7756], ["O", 0.8454, 0.1661, 0.6166], ["O", 0.8173, 0.1534, 0.919], ["O", 0.0688, 0.228, 0.6722], ["O", 0.1639, 0.6614, 0.6632], ["O", 0.3578, 0.675, 0.9642], ["O", 0.1508, 0.8141, 0.6153], ["Ga", 0.4025, 0.0321, 0.7463], ["O", 0.5594, 0.8021, 0.8451], ["Ga", 0.0204, 0.505, 0.8381], ["Ga", 0.0539, 0.8653, 0.705], ["O", 0.8443, 0.674, 0.6172], ["Ga", 0.9208, 0.2106, 0.8867], ["N", 0.1441, 0.9478, 0.8734], ["O", 0.5455, 0.0792, 0.778], ["O", 0.5394, 0.1432, 0.7062], ["O", 0.334, 0.1815, 0.9659], ["N", 0.4721, 0.2968, 0.874], ["Ga", 0.6251, 0.3162, 0.7235], ["Ga", 0.0144, 0.9982, 0.854], ["Ga", 0.9863, 0.3045, 0.9448], ["O", 0.6195, 0.1257, 0.837], ["Ga", 0.3417, 0.8205, 0.6558], ["O", 0.7124, 0.6974, 0.8092], ["O", 0.4923, 0.5031, 0.9653], ["O", 0.7967, 0.1247, 0.7162], ["N", 0.8697, 0.508, 0.6716], ["N", 0.1849, 0.5062, 0.8171], ["Ga", 0.1598, 0.9696, 0.6377], ["O", 0.6045, 0.8329, 0.9145], ["O", 0.6915, 0.1595, 0.6601], ["Ga", 0.3131, 0.3446, 0.9414], ["Ga", 0.9156, 0.0818, 0.6945], ["Ga", 0.5025, 0.4873, 0.8803], ["O", 0.3296, 0.672, 0.6173], ["O", 0.8625, 0.7098, 0.7196], ["O", 0.37, 0.1026, 0.8196]]}, "definitions": "The barrier for holes is the channel's valence edge less the insulator's, and that for electrons is the insulator's conduction edge less the channel's. By our own rule, the glass's valence edge passes over one filled level for every 20 anions, which in oxides usually puts it 0.2 to 0.7 eV under the highest, and with nitrogen can put it further. Its conduction edge passes over up to as many empty levels that are spread over fewer than ten atoms.", "run_times": ["r²SCAN and HSE06 on the channel's crystal (8 atoms): 8 s on 16 vCPUs (Intel Xeon).", "melt, quench and vibrations of the glass with PET-MAD, 6 runs (129 atoms): 2,944 to 3,300 s each on 4 vCPUs (AMD EPYC).", "r²SCAN relaxation of the glass in the DFT code, 6 runs (129 atoms): 248 to 1,184 s each on 16 vCPUs (Intel Xeon).", "levels of the glass in the DFT code, once with HSE06 and twice with dielectric-dependent PBE0, 6 runs (129 atoms): 490 to 1,210 s each on 16 vCPUs (AMD EPYC, Intel Xeon).", "melt and quench of the insulator on the channel with PET-MAD, 10 runs (303 atoms): 1,044 to 2,147 s each on 16 vCPUs (AMD EPYC).", "r²SCAN relaxation of the stack in the DFT code, 10 runs (399 atoms): 216 to 595 s each on 16 vCPUs (Intel Xeon)."]}